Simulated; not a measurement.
{"formula": "LaRu2", "space_group": "Fd-3m", "property": "a calculation that gave no result", "of": "relaxed structure and ground state", "method": {"name": "HSE06", "program": "VASP 6.6.1", "in_general": "The crystal is relaxed with density functional theory in VASP, a plane-wave PAW code, using HSE06, a hybrid functional with a quarter of exact exchange at short range, with spin. DFT starts from a learned potential's guess (PET-MAD or PET-OMat) where that lies near the starting structure, and from the starting structure too where the guess goes far. A few collinear magnetic orders are tried wherever a moment survives, and the relaxation keeps the starting symmetry unless such an order lowers it. All this is at 0 K, for perfectly ordered crystals, without zero-point energy, spin–orbit coupling, a Hubbard U or long-range dispersion forces. VASP gives the energies, forces and stresses, and our own optimiser moves the atoms and the cell, with the stress corrected for the finite cutoff."}, "notes": ["Its times may leave out other runs that it had begun."], "structure": {"relaxed_in": null, "starting_structure": "a measured one from the Crystallography Open Database", "before_relaxation": {"space_group": "Fd-3m", "origin_choice": 2, "cell": {"a": 7.71}, "sites": [["La", "8a", 0.125, 0.125, 0.125], ["Ru", "16d", 0.5, 0.5, 0.5]]}}, "notes_on_the_results": {"notes": ["The magnetic cell is over our size limit for HSE06 in VASP, which counts its volume, electrons and k-points."]}, "run_times": {"this_calculation": ["VASP, r²SCAN single point, 15 runs: from 80 s (6 atoms, 6×6×6 k-mesh, light settings) to 1.9 h (12 atoms, 108 k-points, spin-polarised, light settings) on 4 vCPUs (AMD EPYC), summing to 6.5 h.", "VASP, r²SCAN single point (12 atoms, 256 k-points, spin-polarised): 1.7 h on 16 vCPUs (AMD EPYC).", "The learned potential PET-OMat, finite-difference Hessian to precondition DFT's relaxation, 4 runs: from 6 s to 11 s (both of those: 6 atoms) on 4 vCPUs (AMD EPYC), summing to 37 s.", "VASP, r²SCAN relaxation, 3 runs (6 atoms, 6×6×6 k-mesh): from 4.4 min (2 steps) to 8.2 min (spin-polarised, 2 steps) on 4 vCPUs (AMD EPYC), summing to 17 min.", "VASP, r²SCAN relaxation (12 atoms, 256 k-points, spin-polarised, 5 steps): 2.4 h on 16 vCPUs (AMD EPYC).", "VASP, HSE06 single point, 2 runs (6 atoms, 3×3×3 k-mesh): 6.6 min and 1.7 h (spin-polarised) on 16 vCPUs (AMD EPYC).", "Together these used 121 vCPU-hours."]}}